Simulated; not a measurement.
{"formula": "CsTlY2S4", "space_group": "P-6m2", "property": "refractive index and optical absorption", "method": {"name": "r²SCAN+rVV10 by independent particles, moved to HSE06's gap, without excitons, local fields, phonons or spin–orbit coupling", "program": "dft", "known_error": "In our tests on 54 crystals with direct gaps over 1.2 eV, it missed the refractive index measured below the gap by 3% on average, while Abbe numbers were about a quarter too high, and absorption near the edge was often only half the measured."}, "notes": ["If p, d or f levels of Tl form a band edge, spin–orbit coupling mixes them, which can brighten a weak or forbidden transition, though not one that parity forbids, and can shrink the spread between polarisations.", "The onsets share the error of HSE06's gap. In our tests on 56 compounds of Tl, Pb or Bi, HSE06 without spin–orbit coupling missed the measured gap by 0.5 eV on average, and was usually too wide.", "The remaining notes are on the crystal's structure and ground state.", "The gap in r²SCAN+rVV10 is typically 20 to 30% too narrow, by our tests.", "With spin–orbit coupling a gap in r²SCAN+rVV10 is usually too narrow, so it needn't be nearer the real one than the gap without."], "values": {"refractive_index_at_long_wavelengths": 2.36, "electronic_permittivity": 5.58, "refractive_index_at_589_nm": 2.49, "refractive_index_at_589_nm_by_polarisation": {"across c": 2.49, "along c": 2.51}, "birefringence_at_long_wavelengths": 0.018, "birefringence_at_589_nm": 0.023, "abbe_number": 13, "onset_of_direct_absorption_at_1_per_μm_eV": 3.47, "onset_above_band_gap_eV": 0.86, "onset_of_direct_absorption_at_10_per_μm_eV": 3.91, "direct_absorption_at_589_nm_per_μm": 0, "efficiency_of_an_ideal_solar_cell_0.5_μm_thick_by_direct_absorption_percent": 1.0}, "structure": {"cell": {"a": 4.025, "c": 15.469}, "sites": [["Cs", "1a", 0, 0, 0], ["Tl", "1d", "1/3", "2/3", 0.5], ["Y", "2i", "2/3", "1/3", 0.2601], ["S", "2g", 0, 0, 0.3557], ["S", "2h", "1/3", "2/3", 0.1641]], "relaxed_in": "r²SCAN+rVV10", "starting_structure": "a calculated one from the Open Quantum Materials Database"}, "ground_state": {"method": "r²SCAN+rVV10", "program": "dft", "energy_above_hull_meV_per_atom": 2, "magnetic_order": "none"}, "notes_on_the_results": {"notes": ["Every transition is moved up by 0.53 eV, which makes the least direct gap 3.47 eV, as in HSE06. The band gap in HSE06 is 2.62 eV, and without phonons nothing is absorbed between the two.", "The transition across r²SCAN+rVV10's least direct gap, at L, is weak: its Kane energy 2|p|²/m is 0.85 eV, as a mean over polarisations (0.00 across c and 2.5 along c). The first transition at that point whose mean Kane energy is 1 eV or more lies 0.46 eV higher.", "Some polarisation reaches 1 per μm at 3.47 eV, and at 3.58 eV all of them do, a spread of 0.11 eV. By axis, it is first reached at 3.58 eV across c and 3.47 eV along c.", "Up to 10 eV, the mean ε₂, smoothed by 0.1 eV, has peaks of 9.6 at 4.7 eV, 8.7 at 6.7 eV and 5.7 at 8.0 eV.", "Sunlight (AM1.5G) offers 4.8 mA/cm² above the band gap of 2.62 eV, of which a film 500 nm thick on a mirror, with no reflection at its front, absorbs 0.5 by direct transitions. With only the radiative loss of a perfect absorber with that gap, a film's efficiency would be 1.0%. With so indirect a gap a real film also absorbs with a phonon's help, as silicon does, and could be far more efficient.", "Spin–orbit coupling, which is left out, narrows the band gap by 0.18 eV, but hardly changes the least direct one."]}, "run_times": {"this_property": ["HSE06 single point with band energies (8 atoms, 72 k-points, bands at 1 k-point): 19 s on 16 vCPUs (AMD EPYC).", "r²SCAN+rVV10 single point with independent-particle optics (8 atoms, 98 k-points, 84 bands, k·p interpolation between the k-points): 35 s on 4 vCPUs (AMD EPYC).", "r²SCAN+rVV10 single point with independent-particle optics (8 atoms, 98 k-points, 1 k-point for the optics, 28 empty bands): 22 s on 4 vCPUs (AMD EPYC).", "Together these used 8.9 vCPU-minutes."]}}